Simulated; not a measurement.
{"formula": "MgIr2Ge", "space_group": "P4/mmm", "property": "optical response and colour of a metal", "method": {"name": "r²SCAN", "program": "dft", "known_error": "In our tests on 21 metals, its reflectance near 633 nm missed the measured one by 4 percentage points in the median, but by 19 to 28 in copper, TiN and AuAl₂, and in an earlier test by 38 in VN."}, "notes": ["The spectrum is that of independent particles, without local fields or spin–orbit coupling. The free electrons' damping isn't calculated, but taken as 0.1 eV. The transitions between bands are smeared by 0.1 eV, and their lifetimes, which would smooth peaks and dips, are left out.", "A reflectance is a flat surface's at normal incidence, and the colour is that of its mirror reflection in daylight. They and ε are means over polarisations. The film is free-standing and has that mean ε, and the sunlight is AM1.5G. The sphere is far smaller than the wavelength, and a value for a range is a mean over photon energy.", "The lowest plasmon is taken as the first energy at which ε₁ rises through zero with an ε₂ under 2, or under 5 if that zero is sharp. The strongest peak of energy loss can lie far higher. Over 8 eV ε₁ often grazes zero, so the plasmon can be many eV wide, and another zero could have counted. Its energy hasn't been tested against measurement."], "values": {"unscreened_plasma_energy_of_free_electrons_eV": 4.29, "least_unscreened_plasma_energy_over_polarisations_eV": 4.03, "polarisation_of_plasmon_and_onset": "along c", "lowest_plasmon_eV": 19.9, "interband_onset_eV": null, "reflectance_percent": {"450 nm": 49, "550 nm": 47, "633 nm": 47, "650 nm": 47}, "permittivity_at_633_nm": {"ε1": 5.3, "ε2": 17}, "interband_ε2": {"0.5 eV": 57, "0.75 eV": 33, "1 eV": 26, "1.25 eV": 18, "1.5 eV": 17, "2 eV": 17, "3 eV": 16, "5 eV": 7.5}, "colour_CIELAB": {"L*": 75, "a*": 0, "b*": -1, "C*": 1}, "sunlight_absorbed_by_an_opaque_piece_percent": 45, "daylight_through_a_10_nm_film_percent": 26, "width_of_hyperbolic_range_eV": 0.0, "absorption_of_a_small_sphere_in_water_um2_per_um3": {"400 to 700 nm": 13, "700 to 1350 nm": 6.9}, "mean_interband_ε2_from_800_to_2500_nm": 27}, "structure": {"cell": {"a": 4.218, "c": 3.175}, "sites": [["Mg", "1a", 0, 0, 0], ["Ir", "2e", 0, 0.5, 0.5], ["Ge", "1c", 0.5, 0.5, 0]], "relaxed_in": "r²SCAN", "starting_structure": "a calculated one from the Open Quantum Materials Database"}, "ground_state": {"method": "r²SCAN", "program": "dft", "energy_above_hull_meV_per_atom": 62, "magnetic_order": "none"}, "notes_on_the_results": {"notes": ["The free electrons' plasma energy is 4.29 eV (4.0 across c and 4.8 along c). The plasmon is given for light polarised along c, where the crystal conducts best. That polarisation's ε₁ first rises through zero at 1.69 eV, but with an ε₂ of 17 that is too damped to count as a plasmon. The lowest zero that is sharp, or has little loss, is the plasmon at 19.90 eV.", "Up to 8 eV, the mean ε₂ of the transitions between bands has a local peak of 10 at 6.2 eV. For light polarised along c, the ε₂ of the transitions between bands is already over 1 at 0.3 eV, the lowest energy that is looked at, so no onset is given. A clear window, in which it stays under 1 just above the plasmon, is looked for only where the plasmon lies under 5 eV.", "At 633 nm, depending on the polarisation, it reflects 45% across c and 50% along c, a contrast of 5 points.", "Between 0.5 and 5 eV, a small sphere of it in water absorbs with its most prominent peak at 4.72 eV, where its cross-section for each volume is 49 μm² per μm³ and ε is 0.07 + 7.3i for the polarisation that absorbs most. The sphere's plasmon needs ε₁ near −3.5 and a small ε₂.", "From 2.39 eV to 3.00 eV, ε₁ is negative for one polarisation and positive for another, and that is the widest of several such stretches. But to count as hyperbolic it has to be larger in size than ε₂ in both, and no such range is 0.05 eV wide. Within that stretch it comes nearest at 2.76 eV, where ε is 5.4 + 18i across c and −1.6 + 15i along c."]}, "run_times": {"this_property": ["r²SCAN single point with independent-particle optics (4 atoms, 1,008 k-points, 252-point k-mesh for the optics, 59 bands, k·p interpolation between the k-points): 55 s on 4 vCPUs (Intel Xeon)."]}}